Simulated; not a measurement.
{"formula": "Ti11Co4Ga9", "space_group": "Cmmm", "property": "orbital make-up of the electronic states", "method": {"name": "r²SCAN, with Löwdin's projections of the states", "program": "our DFT code", "known_error": "In our tests on 61 crystals, our DFT code and VASP agreed within 0.05 eV on a centre and 1 point on a share nine times in ten, but another choice of orbitals often changes a share by 10 to 60% of itself, and typically moves a centre by 0.1 eV, or by 0.3 for an early metal's d and 0.7 for a metal's p."}, "notes": ["Our DFT code projects the states on free atoms' orbitals, made orthogonal by Löwdin's method, and our own script averages over energy, so counts and shares are approximate.", "A shell's centre is the mean energy of the middle 80% of its filled states, over all its element's atoms, and its marks are the means around their 10% and 90% points. Its count includes its share of the bonds, so a formally empty shell has one too.", "Energies are from the Fermi level, and states are counted down to −12 eV, or −17 for Ti 3d, Ga 4s and Ga 4p. A shell may have gaps between its marks, so its centre is a mean and needn't be a level. Weight in a distant band can pull a mark far out, and the centre too.", "Densities of states are of both spins, and are converged to about 5%, except beside narrow peaks and in dips. Those at the Fermi level are averaged over about 0.1 eV, so beside a steep edge they take in its tail.", "The rest of the states lies in shells that aren't named, such as most elements' outer s, or in no orbital, as between the atoms. Most metals' empty p shells aren't projected on, so their neighbours' counts and shares take in part of that weight.", "The remaining notes are on the crystal's structure and ground state.", "r²SCAN puts the magnetic metals Cr, Fe and Co too low in energy beside many of their compounds, so one that has been made can seem unstable, most of all where that element is among its competing phases.", "r²SCAN can give a metal moments that are too large, or that the real one lacks, and can choose the wrong order."], "caution": "The crystal's structure or ground state is in some doubt; see the notes after the results.", "values": {"filled_shells": {"Ti 3d": {"electrons_per_atom": 2.9, "centre_eV": -1.9, "lower_mark_eV": -4.7, "upper_mark_eV": -0.3}, "Co 3d": {"electrons_per_atom": 7.8, "centre_eV": -2.44, "lower_mark_eV": -3.7, "upper_mark_eV": -1.2}, "Ga 4s": {"electrons_per_atom": 1.1, "centre_eV": -7.13, "lower_mark_eV": -9.4, "upper_mark_eV": -3.5}, "Ga 4p": {"electrons_per_atom": 2.5, "centre_eV": -3.25, "lower_mark_eV": -7.0, "upper_mark_eV": -1.0}}, "states_at_the_fermi_level_per_eV_per_atom": 0.45, "mean_states_per_eV_per_atom_in_ranges_from_the_fermi_level": {"−1.5 to 0 eV": 0.67, "−0.3 to 0 eV": 0.59, "0 to 0.3 eV": 0.51, "0 to 1.5 eV": 0.94}, "shares_at_the_fermi_level_percent": {"Ti 3d": 71, "Co 3d": 11, "Ga 4p": 11, "Ga 4s": 1, "the rest": 6}, "states_at_the_fermi_level_per_eV_per_atom_of_its_element": {"Ti 3d": 0.69, "Co 3d": 0.3, "Ga 4s": 0.012, "Ga 4p": 0.13}}, "structure": {"cell": {"a": 12.598, "b": 18.876, "c": 2.969}, "sites": [["Ti", "2a", 0, 0, 0], ["Ti", "4g", 0.3134, 0, 0], ["Ti", "4i", 0, 0.1552, 0], ["Ti", "4i", 0, 0.3759, 0], ["Ti", "8p", 0.2361, 0.1758, 0], ["Co", "8q", 0.1543, 0.3975, 0.5], ["Ga", "2c", 0.5, 0, 0.5], ["Ga", "8q", 0.1036, 0.264, 0.5], ["Ga", "8q", 0.147, 0.0715, 0.5]], "relaxed_in": "r²SCAN", "starting_structure": "a calculated one from the Alexandria database"}, "ground_state": {"method": "r²SCAN", "program": "our DFT code", "energy_above_hull_meV_per_atom": 14, "magnetic_order": "ferrimagnetic", "kind_of_order_is_decided_in_this_method": false}, "notes_on_the_results": {"notes": ["Within 1.5 eV of the Fermi level the density of states, per eV and atom and averaged over about 0.1 eV, is highest (1.50) at the upper end of that range. Within 1.5 eV of the Fermi level it is lowest (0.44) at +0.05 eV.", "The remaining notes are on the crystal's structure and ground state.", "The magnetic order is undecided, since the lowest states are too close to rank with confidence.", "In its magnetic order, a distortion shifts atoms by up to 0.02 Å, which is averaged out in the structure that is given."]}, "run_times": {"this_property": ["Our DFT code, r²SCAN single point with density of states (48 atoms, 108 k-points, 528-point k-mesh for the density of states, spin-polarised): 27 min on 16 vCPUs (Intel Xeon)."]}}